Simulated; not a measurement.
{"property": "how strain changes a point defect's energies", "host": "rock-salt TiN", "formula": "TiN", "defect": "Al on a site of Ti", "symbol": "Al_Ti", "method": "Plane-wave PAW DFT, in a supercell of 128 sites with 6×6×6 k-points, Methfessel–Paxton smearing of 0.2 eV and the defect's own symmetry, at 0 K and without vibrations, dispersion or spin–orbit coupling. It started on that site and was rattled and relaxed, and no other site was searched. PBEsol relaxed the atoms to 0.005 eV/Å without strain, and to 0.01 at each strain of the series. r²SCAN and RPBE each moved the atoms again, without strain. Each method has its own lattice and elastic constants, and its cutoff's middle is 510 eV in PBEsol, 570 eV in r²SCAN and 510 eV in RPBE. Each relaxed cell was searched for lower electronic states of that symmetry. A strained one starts from the unstrained structure and magnetic order, so another form may come lower under strain. Dipoles come from the stress less the perfect supercell's, averaged over the defect's own symmetry.", "known_error": "On about 4×4×4 k-points the main method (PBEsol, or RPBE in Fe, Co and Ni) missed 63 measured volumes of solutes and vacancies in elemental metals by just over 25% of their mean size on average, with every clear sign right, which narrowly fails a mark that was set beforehand. It was worst in iron and for both vacancies that were checked, whose contractions came out about twice the measured ones. No compound was checked. The series' departures from straight lines depend on the k-mesh, and are unsure.", "definitions": "Strain and stress are positive in tension. The conventional cell's a lies along x and its b in the plane of x and y, and tensors are listed as xx, yy, zz, yz, xz and xy. The elastic dipole is minus the formation energy's slope in the strain, with the atoms' chemical potentials fixed. The relaxation volume is that energy's slope in the pressure, where 1 Å³ is 6.24 meV/GPa. It's the crystal's change of volume at a fixed number of sites. An atom's listed neighbours are only its nearest, and may leave out bonds that are over about a tenth longer. Under biaxial strain the crystal is a film on the named plane with a free face, and under uniaxial stress a bar along the named direction with free sides, both by linear elasticity.", "notes": [], "host_crystal": {"space_group": "Fm-3m", "a_b_c_Å": {"PBEsol": [4.204, 4.204, 4.204], "r²SCAN": [4.232, 4.232, 4.232], "RPBE": [4.274, 4.274, 4.274]}, "volume_per_atom_Å3": {"PBEsol": 9.29, "r²SCAN": 9.47, "RPBE": 9.76}, "bulk_modulus_GPa": {"PBEsol": 301, "r²SCAN": 296, "RPBE": 262}, "elastic_constants_in_PBEsol_GPa": {"C11": 644, "C12": 129, "C44": 173}}, "structure_in_PBEsol": {"point_group_within_0.04_Å": "m-3m", "in_words": "One Al has 6 N at 2.04 Å, and lies on a site of Ti, which in the perfect crystal has 6 neighbours at a mean 2.10 Å.", "nearest_atoms_Å": ["Al 0.00 0.00 0.00", "N 2.04 0.00 0.00", "N 0.00 0.00 -2.04", "N 0.00 0.00 2.04", "N 0.00 -2.04 0.00", "N 0.00 2.04 0.00", "N -2.04 0.00 0.00"]}, "Bader_charges_and_volumes_in_PBEsol": "Al +2.48 e and 3.5 Å³; the perfect host's N -1.73 e and 10.8 Å³; the perfect host's Ti +1.73 e and 7.8 Å³", "elastic_dipole_eV": {"PBEsol": [-2.9, -2.9, -2.9, 0.0, 0.0, 0.0], "r²SCAN": [-3.6, -3.6, -3.6, 0.0, 0.0, 0.0], "RPBE": [-2.9, -2.9, -2.9, 0.0, 0.0, 0.0]}, "relaxation_volume_Å3": {"PBEsol": -1.6, "r²SCAN": -1.9, "RPBE": -1.8}, "slopes_of_the_formation_energy": {"meV_per_%_of_biaxial_strain": {"(0 0 1)": {"PBEsol": 47, "r²SCAN": 56, "RPBE": 45}}, "meV_per_%_of_strain_under_uniaxial_stress": {"[1 0 0]": {"PBEsol": 19, "r²SCAN": 23, "RPBE": 18}}}, "agreement_of_the_methods": "Each of the defect's volumes and slopes has 3 methods. Of the 3 that aren't close to zero, they agree on every sign, and their range is a median 20% of the largest size.", "series_in_PBEsol": {"hydrostatic_pressure": {"volume_change_%": [-1.5, 0.0, 1.5], "pressure_GPa": [4.67, 0.0, -4.36], "defect": {"change_in_formation_energy_meV": [-46, 0, 42], "mean_distance_from_Al_to_its_6_nearest_N_Å": [2.026, 2.037, 2.047]}}, "biaxial_strain_on_(0 0 1)": {"strain_%": [-2.0, -1.0, 0.0, 1.0, 2.0], "stress_GPa": [-16.43, -7.69, 0.0, 6.76, 12.67], "volume_change_per_unit_strain": 1.6, "defect": {"change_in_formation_energy_meV": [-124, -54, 0, 40, 66], "mean_distance_from_Al_to_its_6_nearest_N_Å": [2.013, 2.025, 2.037, 2.048, 2.06]}}, "uniaxial_stress_along_[1 0 0]": {"strain_%": [-1.0, 0.0, 1.0], "stress_GPa": [-6.35, 0.0, 5.67], "volume_change_per_unit_strain": 0.67, "defect": {"change_in_formation_energy_meV": [-23, 0, 16], "mean_distance_from_Al_to_its_6_nearest_N_Å": [2.032, 2.037, 2.041]}}}, "run_times": ["PBEsol relaxation, in the DFT code (128 atoms): 31 s on 32 vCPUs (AMD EPYC).", "PBEsol relaxation and search for lower states of the perfect supercell, in the DFT code (128 atoms): 64 s on 32 vCPUs (AMD EPYC).", "PBEsol relaxation and search for lower states, in the DFT code (128 atoms): 213 s on 32 vCPUs (AMD EPYC).", "PBEsol relaxations and searches for lower states under strain of the perfect supercell, in the DFT code, 3 runs (128 atoms): 137 to 483 s each on 32 vCPUs (AMD EPYC).", "PBEsol relaxations and searches for lower states under strain, in the DFT code, 3 runs (128 atoms): 359 to 1,283 s each on 32 vCPUs (AMD EPYC).", "r²SCAN relaxation and search for lower states of the perfect supercell, in the DFT code (128 atoms): 95 s on 32 vCPUs (AMD EPYC).", "r²SCAN relaxation and search for lower states, in the DFT code (128 atoms): 298 s on 32 vCPUs (AMD EPYC).", "RPBE relaxation and search for lower states of the perfect supercell, in the DFT code (128 atoms): 60 s on 32 vCPUs (AMD EPYC).", "RPBE relaxation and search for lower states, in the DFT code (128 atoms): 236 s on 32 vCPUs (AMD EPYC)."]}